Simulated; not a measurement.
{"formula": "SrZrBr6", "space_group": "C2/m", "property": "relaxed structure and formation energy", "method": {"name": "r²SCAN+rVV10", "program": "dft", "known_error": "On layered crystals in our tests, it missed measured formation enthalpies by 0.08 eV per atom and volumes by 1.9% on average. Its competing phases and elements may have used any of our builds. Put on one zero, their energies agreed within 0.13 meV per atom in nine of ten, but about one magnetic run in fifty ended in another state."}, "notes": ["The hull is built from a list of measured and predicted phases of these elements, in the same method. Most of those were relaxed by a learned potential and then loosely by DFT, which in a few left the potential's cell as it was.", "In our tests the cohesive energies of 22 transition metals missed by 0.4 eV per atom on average, and a compound carries its elements' errors in proportion.", "A label such as Br1 counts that element's sites, in the structure's order.", "Our list of phases has no other structure of this formula, so none was compared.", "The gap of a halide in r²SCAN+rVV10 is typically 25 to 35% too narrow, by our tests."], "structure": {"cell": {"a": 7.147, "b": 11.414, "c": 6.908, "beta": 106.28}, "sites": [["Sr", "2a", 0, 0, 0], ["Zr", "2d", 0, 0.5, 0.5], ["Br", "4i", 0.2475, 0, 0.7099], ["Br", "8j", 0.2023, 0.3349, 0.7355]], "relaxed_in": "r²SCAN+rVV10", "before_relaxation": {"source": "a calculated one from the Alexandria database", "space_group": "C2/m", "cell": {"a": 7.196, "b": 12.824, "c": 7.079, "beta": 106.42}, "sites": [["Sr", "2a", 0, 0, 0], ["Zr", "2d", 0, 0.5, 0.5], ["Br", "4i", 0.2589, 0, 0.7198], ["Br", "8j", 0.2108, 0.352, 0.7266]]}}, "values": {"formation_energy_eV_per_atom": -1.857, "energy_above_hull_meV_per_atom": 41, "cohesive_energy_eV_per_atom": 3.96, "band_gap_eV": 2.93, "gap_is_direct": false, "least_direct_gap_eV": 3.03, "density_g_per_cm3": 4.04, "volume_Å3_per_atom": 33.81, "magnetic_order": "none", "dimensions_of_bonding": 2, "is_polar": false, "nearest_neighbours_Å": {"Zr–Br": 2.61, "Sr–Br": 3.02}, "neighbours": {"Sr": "6 Br (2 at 3.02 and 4 at 3.04 Å) [SrBr₆ octahedron, angles 77 to 103°]", "Zr": "6 Br (2 at 2.61 and 4 at 2.64 Å) [ZrBr₆ octahedron]", "Br1": "1 Zr at 2.61 Å and 1 Sr at 3.02 Å", "Br2": "1 Zr at 2.64 Å and 1 Sr at 3.04 Å"}, "lowest_mixture_of_other_formulas": [{"formula": "ZrBr4", "space_group": "P2/c", "share_of_atoms": 0.625, "formation_energy_eV_per_atom": -1.582, "structure_is_by_analogy": true}, {"formula": "SrBr2", "space_group": "P4/n", "share_of_atoms": 0.375, "formation_energy_eV_per_atom": -2.424, "structure_is_from": "the Materials Project"}], "energy_above_that_mixture_meV_per_atom": 41}, "notes_on_the_results": {"notes": ["DFT reaches this structure both by itself and after a learned potential has taken the relaxation's first steps. No distortion of lower symmetry was looked for, except any that an order of spins or orbitals brings, so the crystal may be unstable against one.", "Through its 6 Br, Sr shares edges with 2 Zr, and corners with 2 Zr. Through its 6 Br, Zr shares edges with 2 Sr, and corners with 2 Sr.", "The strongest bonds, judged by their lengths, form layers, and the shortest contact between those is Br–Br at 3.84 Å.", "The formation energy is relative to fcc Sr (ferromagnetic in r²SCAN+rVV10, unlike the real metal; the moments lower that metal by about 8 meV per Sr atom), ω-Zr (lower in r²SCAN+rVV10 than its usual form) and solid Br₂.", "No moments survive from a start with parallel spins.", "The band gap is indirect, from Γ to the zone-boundary point k = (0, 1, 0). The least direct gap lies at a point near k = (0.33, 1, −0.33). Here k is in the reciprocal axes of the conventional cell."]}, "run_times": {"relaxation_and_ground_state": ["The learned potential PET-MAD, first guess at the structure, which DFT may not use (8 atoms): 10 s on 4 vCPUs (AMD EPYC).", "r²SCAN+rVV10 single point, 2 runs (8 atoms, 30 k-points, spin-polarised): 12 to 13 s each on 4 vCPUs (Intel Xeon).", "r²SCAN+rVV10 relaxation, 3 runs (8 atoms): from 11 s (3×3×3 k-mesh, 5 steps) to 16 s (30 k-points, 6 steps) on 4 vCPUs (Intel Xeon), summing to 39 s.", "r²SCAN+rVV10 relaxation (8 atoms, 160 k-points, 4 steps): 16 s on 16 vCPUs (Intel Xeon).", "r²SCAN+rVV10 single point with band energies (8 atoms, 32 k-points, bands at 64 k-points): 12 s on 16 vCPUs (Intel Xeon).", "r²SCAN+rVV10 single point with band energies (8 atoms, 32 k-points, bands at 51 k-points): 14 s on 4 vCPUs (Intel Xeon).", "Together these used 13 vCPU-minutes."]}}